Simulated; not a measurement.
{"formula": "BaSm2CuO5", "space_group": "Pnma", "property": "the electronic and static permittivities, Born charges and optical vibrations at Γ", "method": {"name": "the dielectric response, starting from the crystal as relaxed in r²SCAN+U (U = 3 eV on Cu)", "program": "our DFT code", "run_in": "r²SCAN+U, with HSE06's ε∞", "by_quantity": ["birefringence: HSE06, on the structure from r²SCAN+U, of the electrons alone, at long wavelengths; in size", "electronic permittivity: HSE06, on the structure from r²SCAN+U", "refractive index: HSE06, on the structure from r²SCAN+U, of the electrons alone, at long wavelengths"], "in_general": "Perturbation theory gives the electronic permittivity and, except in most magnets, the Born charges. Where it can't take the ground state's functional, another stands in. Harmonic vibrations give the ions' part. Against measurements, r²SCAN's electronic permittivity was typically 5% off (HSE06's 2%), at worst 31% high or 66% low, and the top frequency 3%. Across 120 crystals, r²SCAN's static permittivity was typically 4% off below 20, and 21% above. Our DFT code gives the electrons' response and force constants. A repeat uses VASP. Our own scripts take slopes where runs give only forces or Berry phases, impose symmetry and sum rules, find the modes, and apply Gonze and Lee's formulas.", "caveats": ["Our PAW files hold the 4f electrons of Sm in the core, as those of a trivalent ion, so its 4f moments and levels are left out unless a method treats that shell by name."]}, "structure": {"cell": {"a": 12.379, "b": 5.76, "c": 7.295}, "sites": [["Ba", "4c", 0.0936, 0.25, 0.0685], ["Sm", "4c", 0.2116, 0.25, 0.6134], ["Sm", "4c", 0.4258, 0.25, 0.8951], ["Cu", "4c", 0.3398, 0.25, 0.2848], ["O", "4c", 0.402, 0.25, 0.5752], ["O", "8d", 0.0675, 0.5107, 0.6675], ["O", "8d", 0.2276, 0.0078, 0.3501]], "relaxed_in": "r²SCAN+U (U = 3 eV on Cu)", "starting_structure": "a measured one from the Crystallography Open Database"}, "values": {"electronic_permittivity": "4.31 (in HSE06, on the structure from r²SCAN+U)", "static_permittivity": 19.1, "refractive_index": "2.077 (in HSE06, on the structure from r²SCAN+U)", "birefringence": "0.065 (in HSE06, on the structure from r²SCAN+U)", "lowest_optical_vibration_at_Γ_in_cm⁻¹": "58 (in r²SCAN+U)", "highest_vibration_at_Γ_without_the_longitudinal_shift_in_cm⁻¹": "594 (in r²SCAN+U)", "highest_vibration_at_Γ_with_the_longitudinal_shift_in_cm⁻¹": 601}, "notes_on_the_results": {"notes": ["Our DFT code calculated the vibrations at Γ and the Born charges in r²SCAN+U, from the forces and the Berry phases with atoms moved, for the relaxed crystal, in its magnetic order. Perturbation theory here doesn't take that functional with spin, so the electronic permittivity is HSE06's, on the same structure. The field's k-mesh was a little too coarse. So the response is corrected by half of the change that PBEsol+U shows from that mesh to a converged one, since HSE06's electronic permittivity changed by about that share in our tests. Uncorrected, its mean is 4.29. In our tests HSE06's electronic permittivity was 5% below the measured one in MnO, and 7 to 25% below PBEsol+U's in four oxides.", "Electronic permittivity ε∞, with the ions held: 4.42 along a, 4.36 along b and 4.15 along c, with a mean of 4.31. Well below the gap and above the vibrations, the mean gives a refractive index of 2.077, and the birefringence is 0.065.", "Born charges in e, as means over directions, with their range over an element's sites: Ba +2.78, Sm +3.79 to +4.11, Cu +1.76, O −2.64 to −2.43.", "Static permittivity, with the ions free and the cell held: 17.5 along a, 20.1 along b and 19.9 along c, with a mean of 19.1. Of the 14.8 that the ions add to the mean, 1.77 comes from the vibration at 81 cm⁻¹ (kinetic energy 61% Ba and 24% O), 1.55 from that at 85 cm⁻¹ (78% Ba and 12% Sm) and 1.51 from that at 262 cm⁻¹ (52% O, 29% Sm and 18% Cu). The polar vibrations' mean frequency, weighted by what each adds and taken over inverse squares, is 137 cm⁻¹.", "Optical vibrations at Γ, without the longitudinal shift, run from 58 to 594 cm⁻¹, and number 105. The lowest one's kinetic energy is 70% Ba and 23% Sm, and the highest one's 100% O. With the field that a long polar wave brings, the highest frequency in any direction is 601 cm⁻¹.", "For comparison, the crystal was relaxed again and calculated wholly in PBEsol, with a U of 7 eV on Cu. Its volume there is 1.8% smaller. That gives a mean electronic permittivity of 5.37 and a static one of 21.6, with the lowest vibration at 55 cm⁻¹."], "on_the_method": {"caveats": ["Our DFT code calculated the vibrations at Γ and the Born charges in r²SCAN+U, from the forces and the Berry phases with atoms moved, for the relaxed crystal, in its magnetic order. Perturbation theory here doesn't take that functional with spin, so the electronic permittivity is HSE06's, on the same structure. The field's k-mesh was a little too coarse. So the response is corrected by half of the change that PBEsol+U shows from that mesh to a converged one, since HSE06's electronic permittivity changed by about that share in our tests. Uncorrected, its mean is 4.29. In our tests HSE06's electronic permittivity was 5% below the measured one in MnO, and 7 to 25% below PBEsol+U's in four oxides."]}}, "run_times": {"this_calculation": ["Our DFT code, r²SCAN+U finite-difference Γ-point phonons with their ground state (36 atoms, 36 k-points, spin-polarised): 2.0 h on 16 vCPUs (Intel Xeon).", "Our DFT code, r²SCAN+U single point with Berry-phase polarisation, 33 runs (36 atoms, 60 k-points, spin-polarised): 2.6 to 12 min each on 16 vCPUs, summing to 3.3 h.", "Our DFT code, HSE06 single point (36 atoms, 12 k-points, spin-polarised): 11 min on 16 vCPUs (Intel Xeon).", "Our DFT code, HSE06 DFPT permittivity and Born charges with their ground state (36 atoms, 12 k-points, spin-polarised): 37 min on 32 vCPUs (AMD EPYC).", "Our DFT code, PBEsol+U single point, 2 runs (36 atoms, 16 k-points, spin-polarised): 78 to 90 s each on 4 vCPUs (AMD EPYC).", "Our DFT code, PBEsol+U single point, 2 runs (36 atoms, 105 k-points, spin-polarised): 57 s to 2.4 min each on 16 vCPUs.", "Our DFT code, PBEsol+U search for the lowest filling of the orbitals (36 atoms, 6 k-points, spin-polarised, light settings): 32 s on 4 vCPUs (AMD EPYC).", "Our DFT code, PBEsol+U single point with band energies, 6 runs (36 atoms, 105 k-points, spin-polarised): from 97 s (bands at 10 k-points) to 4.9 min (bands at 62 k-points) on 16 vCPUs, summing to 16 min.", "Our DFT code, PBEsol+U DFPT permittivity and Born charges with their ground state, 2 runs (36 atoms, spin-polarised): 8.1 min (12 k-points) and 10 min (36 k-points, 144-point k-mesh for the field's response in a reduced basis) on 16 vCPUs.", "Our DFT code, PBEsol+U relaxation (36 atoms, 16 k-points, spin-polarised, 7 steps): 1.9 min on 16 vCPUs (AMD EPYC).", "Our DFT code, PBEsol+U DFPT Γ-point phonons, permittivity and Born charges with their ground state (36 atoms, 36 k-points, 144-point k-mesh for the field's response in a reduced basis, spin-polarised): 2.5 h on 16 vCPUs (Intel Xeon).", "Together these used 158 vCPU-hours."]}}